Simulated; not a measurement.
{"formula": "Fe6OF11", "space_group": "Amm2", "property": "band gap and magnetic moments under pressure", "method": {"name": "r²SCAN+U (U = 2.5 eV on Fe), from cells of slightly less and more volume with the shape and atoms relaxed, at 0 K", "program": "dft", "known_error": "In our tests of r²SCAN on nine mostly stiff crystals without moments, the gap's dE/d ln V was on average 1.0 eV from the measured one and its dE/dP 7 meV per GPa, though a soft crystal's error per GPa can be many times that, and those tests say nothing of a magnet's slopes."}, "notes": ["The remaining notes are on the crystal's structure and ground state.", "In our tests on five chlorides and bromides, the gap in r²SCAN with a U was up to 1.5 eV too narrow. We have tested no fluoride, whose gap may be several eV too narrow.", "r²SCAN+U can choose the wrong magnetic order, or give one to a crystal that really has none."], "caution": "Some of these results are doubtful; see the notes after them.", "values": {"gap_slope_with_pressure_meV_per_GPa": -8.4, "gap_slope_with_log_volume_eV": 0.96, "least_direct_gap_slope_with_log_volume_eV": null, "log_moment_slope_with_log_volume": 0.08, "hydrostatic_bulk_modulus_GPa": 114}, "structure": {"cell": {"a": 3.219, "b": 20.153, "c": 6.649}, "sites": [["Fe", "2a", 0, 0, 0], ["Fe", "2b", 0.5, 0, 0.4579], ["Fe", "4d", 0, 0.1659, 0.4931], ["Fe", "4e", 0.5, 0.1668, 0.9916], ["O", "2a", 0, 0, 0.2966], ["F", "2a", 0, 0, 0.6835], ["F", "4d", 0, 0.1657, 0.1951], ["F", "4d", 0, 0.1688, 0.7903], ["F", "4e", 0.5, 0.0681, 0.9803], ["F", "4e", 0.5, 0.0973, 0.5005], ["F", "4e", 0.5, 0.2336, 0.4924]], "relaxed_in": "r²SCAN+U (U = 2.5 eV on Fe)", "starting_structure": "a calculated one from the Materials Project"}, "ground_state": {"method": "r²SCAN+U", "program": "dft", "energy_above_hull_meV_per_atom": 16, "band_gap_eV": 0.74, "magnetic_order": "ferrimagnetic"}, "notes_on_the_results": {"notes": ["With 2% less and more volume (steps of 0.02 in ln V), and the shape and atoms relaxed, in the same magnetic order, the pressure changes by +2.37 and −2.19 GPa, which is a bulk modulus of 114 GPa. Each 1% of volume changes a by 0.19%, b by 0.42% and c by 0.39%.", "The r²SCAN+U gap changes by −17 meV when squeezed and by +21 meV when stretched, so dE/d ln V is 0.96 eV and dE/dP is −8.4 meV per GPa.", "The least direct gap is given no slope, since the cell folds the bands of a smaller one.", "The integral of the spin density's size, which is 1.33 μB per atom, changes by −0.16% when squeezed and by +0.16% when stretched, so d ln m/d ln V is 0.08. The net moment doesn't change.", "A slope of under 1 eV in the volume is within the method's error, so even its sign is unsure."]}, "run_times": {"this_property": ["r²SCAN+U relaxation in a fixed cell, 6 runs (18 atoms, 168 k-points, spin-polarised): from 39 s (1 step) to 3.9 min (5 steps) on 16 vCPUs, summing to 9.7 min.", "r²SCAN+U single point with band energies, 3 runs (18 atoms, 168 k-points, bands at 37 k-points, spin-polarised): 26 to 36 s each on 16 vCPUs (Intel Xeon), summing to 90 s.", "Together these used 3.0 vCPU-hours."]}}